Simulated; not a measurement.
{"formula": "Co3Si", "space_group": "P6_3/mmc", "property": "orbital make-up of the electronic states", "method": {"name": "r²SCAN, with Löwdin's projections of the states", "program": "our DFT code", "known_error": "In our tests on 61 crystals, our DFT code and VASP agreed within 0.05 eV on a centre and 1 point on a share nine times in ten, but another choice of orbitals often changes a share by 10 to 60% of itself, and typically moves a centre by 0.1 eV, or by 0.3 for an early metal's d and 0.7 for a metal's p."}, "notes": ["Our DFT code projects the states on free atoms' orbitals, made orthogonal by Löwdin's method, and our own script averages over energy, so counts and shares are approximate.", "A shell's centre is the mean energy of the middle 80% of its filled states, over all its element's atoms, and its marks are the means around their 10% and 90% points. Its count includes its share of the bonds, so a formally empty shell has one too.", "Energies are from the Fermi level, and states are counted down to −12 eV, or −17 for Si 3p. A shell may have gaps between its marks, so its centre is a mean and needn't be a level. Weight in a distant band can pull a mark far out, and the centre too.", "Densities of states are of both spins, and are converged to about 5%, except beside narrow peaks and in dips. Those at the Fermi level are averaged over about 0.1 eV, so beside a steep edge they take in its tail.", "The rest of the states lies in shells that aren't named, such as most elements' outer s, or in no orbital, as between the atoms. Most metals' empty p shells aren't projected on, so their neighbours' counts and shares take in part of that weight.", "The remaining notes are on the crystal's structure and ground state.", "A real form can lie above another if it is made at high pressure or temperature. DFT can also misrank two forms, as r²SCAN puts rutile above anatase, and hcp Co above bcc.", "r²SCAN puts the magnetic metals Cr, Fe and Co too low in energy beside many of their compounds, so one that has been made can seem unstable, most of all where that element is among its competing phases.", "r²SCAN can give a metal moments that are too large, or that the real one lacks, and can choose the wrong order."], "structure": {"cell": {"a": 4.91, "c": 4.058}, "sites": [["Co", "6h", 0.8311, 0.6622, 0.25], ["Si", "2c", "1/3", "2/3", 0.25]], "relaxed_in": "r²SCAN", "starting_structure": "a calculated one from the Materials Project"}, "values": {"filled_shells": {"Co 3d": {"electrons_per_atom": 7.9, "centre_eV": -2.59, "lower_mark_eV": -4.9, "upper_mark_eV": -0.7}, "Si 3p": {"electrons_per_atom": 3.1, "centre_eV": -5.11, "lower_mark_eV": -7.7, "upper_mark_eV": -1.9}}, "states_at_the_fermi_level_per_eV_per_atom": 0.57, "mean_states_per_eV_per_atom_in_ranges_from_the_fermi_level": {"−1.5 to 0 eV": 1.15, "−0.3 to 0 eV": 0.99, "0 to 0.3 eV": 0.73, "0 to 1.5 eV": 0.8}, "shares_at_the_fermi_level_percent": {"Co 3d": 81, "Si 3p": 10, "the rest": 9}, "states_at_the_fermi_level_per_eV_per_atom_of_its_element": {"Co 3d": 0.61, "Si 3p": 0.22}}, "ground_state": {"method": "r²SCAN", "program": "our DFT code", "energy_above_hull_meV_per_atom": 96, "magnetic_order": "ferromagnetic"}, "notes_on_the_results": {"notes": ["Within 1.5 eV of the Fermi level the density of states, per eV and atom and averaged over about 0.1 eV, is highest (1.65) at −1.40 eV. Within 1.5 eV of the Fermi level it is lowest (0.38) at +1.40 eV.", "The remaining notes are on the crystal's structure and ground state.", "The crystal lies 96 meV per atom above another structure of this formula, one built by analogy with a form of Fe₃Si, in space group Fm-3m."]}, "run_times": {"this_property": ["Our DFT code, r²SCAN single point with density of states (8 atoms, 576 k-points, 16×16×16 k-mesh for the density of states, spin-polarised): 26 s on 16 vCPUs (Intel Xeon)."]}}